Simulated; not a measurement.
{"formula": "NiCu3Al2", "space_group": "Cmmm", "property": "Bader charges", "method": {"name": "r²SCAN, with Bader's analysis of the density", "program": "our DFT code", "known_error": "In our tests on over 100 crystals, our DFT code's and VASP's mean charges of an element differed by 0.01 e in the median, and by about 0.3 e at most, in perchlorates, where our DFT code's match a calculation with all the electrons."}, "notes": ["Sites are numbered by element in the order of the structure's list, and are given only where an element's atoms differ by 0.05 e or more.", "A Bader charge is not an oxidation state: in a salt it's usually smaller, and in an alloy it also counts how the atoms share the space.", "Our own script averages the atoms' charges, and gives any maximum of the density on a bond between two like atoms of a non-metal or metalloid to those atoms.", "Electrons between the atoms, as in an electride, count as an atom's unless the density has a maximum there."], "values": {"mean_charges_e": {"Ni": -1.01, "Cu": -0.72, "Al": 1.59}, "charges_of_unlike_sites_e": {"Cu1": -0.36, "Cu2": -0.91}, "mean_basin_volumes_Å3": {"Ni": 14.8, "Cu": 14.4, "Al": 7.3}}, "structure": {"cell": {"a": 3.828, "b": 11.252, "c": 3.368}, "sites": [["Ni", "2a", 0, 0, 0], ["Cu", "2c", 0.5, 0, 0.5], ["Cu", "4i", 0, 0.3324, 0], ["Al", "4j", 0, 0.1561, 0.5]], "relaxed_in": "r²SCAN", "starting_structure": "a calculated one from the Alexandria database"}, "ground_state": {"method": "r²SCAN", "program": "our DFT code", "energy_above_hull_meV_per_atom": 88, "magnetic_order": "none"}, "run_times": {"this_property": ["Our DFT code, r²SCAN single point with Bader charges (6 atoms, 1,200 k-points): 52 s on 4 vCPUs (Intel Xeon)."]}}